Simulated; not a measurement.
{"material": "A free film of polar orthorhombic (Pca2₁) ZrO2 with (100) faces, 6 layers of cations thick, in a 1×2 cell, at its crystal's own lattice, bare, doped with 1 × (2 Gd for Zr and 1 O vacancy) in the cell", "series": ["A free film of ZrO2, 6 layers of cations thick, with 4 in each, at its crystal's own lattice, doped with 1 × (2 Gd for Zr and 1 O vacancy) in the cell. What changes is the phase and its face.", "A free film of a compound in the phase polar orthorhombic (Pca2₁) with (100) faces, 6 layers of cations thick, in a 1×2 cell, at its crystal's own lattice, bare, doped with 1 × (2 Gd for the host's cation and 1 O vacancy) in the cell. What changes is the compound.", "A free film of polar orthorhombic (Pca2₁) ZrO2 with (100) faces, 6 layers of cations thick, in a 1×2 cell, at its crystal's own lattice, bare, doped with 1 × (a dopant's neutral group) in the cell. What changes is the dopant."], "method": "Plane-wave PAW DFT in VASP 6.6.1, with static nuclei and a 600 eV cutoff, on a neutral periodic film of Zr22Gd2O47 with 14 Å of vacuum and a dipole correction. It was cut from the crystal's r²SCAN+rVV10 structure (indexed on a cell of 5.273, 5.062 and 5.085 Å at 90.0°, 90.0° and 90.0°), with a face of 5.062 × 10.169 Å at 90.0°. The 4f shell of Gd is held in the core. Energies are on a 2×1 k-mesh that is shifted off Γ. Levels are on a 2×1 one with Γ, which can miss a band's edge, and so are HSE06's energies, as differences from r²SCAN+rVV10's. One-shot HSE06 is HSE06's energy and levels on r²SCAN+rVV10's orbitals, without self-consistency. There is no vibrational energy, substrate or electrode. The cell has 24 cation sites, 4 in each layer, so the dopants aren't dilute. At each depth the learned potential PET-MAD, with an electrostatic term of ours, searched their sites and surroundings, from the undoped film's r²SCAN+rVV10 structure. The dopants stay in the named layers of cations, or for an anion beside them, and anything that only balances their charge may lie about a layer further. The middle is only 2 layers under a face's, so it isn't the bulk. It is both central layers, which dopants may share, so the sign of the vacuum's step there can depend on which the search took. r²SCAN+rVV10 relaxed the lowest few, with every atom free and steps from PET-MAD, and the other functionals' values are single points on the lowest that keeps the phase, or failing that the lowest. For the solution energy the undoped film takes up 2 cations of bixbyite Gd2O3 and gives off 2 cations of monoclinic ZrO2. By our own mark, a doped film keeps its phase if the bonds of the half of its cations that lie furthest from the dopants are, as vectors, within 0.16 Å of the undoped film's on average.", "known_errors": ["r²SCAN+rVV10's segregation energies, against 4 estimated from annealed surfaces (Y in ZrO2 and Al2O3, Ca in MgO and Mg in Al2O3): 143% off on average (our mark is 50%), and 3 are too large in size; 4 of 4 have the right sign. This missed our marks. Their trends across dopants, and the solution energies, are unchecked.", "The crystals' ionisation energies in HSE06, one-shot or self-consistent, against 9 from photoemission on oxides and GaN: 7% off on average (our mark is 10%), and 3 are too large in size; the changes between them are 71% off (mark 50%), and 24 of 27 go the right way. This missed our marks.", "A search with twice the effort, from another seed, found a lower form, by over 0.05 eV a cell, in 3 of 35 of the dopants' depths that keep their phase. The largest gain was 1.05 eV a cell, or 70% of their mean solution energy.", "In PBEsol, Quantum ESPRESSO's energies for each area differ from VASP's by 1.1% on average, in 82 of our bare films.", "On average over the 319 of our bare ZrO2 films that had both, one-shot HSE06 differs from self-consistent HSE06 by 0.2% in the energy for each area, +0.05 eV (+0.6%) in the ionisation energy and +0.12 eV (+2.4%) in the gap.", "A dopant's own empty level may be further off. One-shot gaps are wider than self-consistent ones by 10% in TiO2, 32% in CeO2, and within 5% of them in our other compounds that had both.", "A doped film often has several nearly tied forms, and which is lowest can change the vacuum's step by 1 eV, or as much as its whole size."], "doubts": ["Some of these results are doubtful; see the notes after them."], "thickness_at_the_crystal's_density_nm": 1.58, "segregation_energy_eV_per_Gd": {"about": "The film's energy with the dopants there, over that with them in its middle.", "in the top layer": {"r²SCAN+rVV10": -0.524, "r²SCAN": -0.474, "PBEsol": -0.464, "LDA": -0.511, "one-shot HSE06": -0.426, "methods_agree_on_the_sign": "yes"}, "in the second layer": {"r²SCAN+rVV10": -0.564, "r²SCAN": -0.577, "PBEsol": -0.622, "LDA": -0.605, "one-shot HSE06": -0.624, "methods_agree_on_the_sign": "yes"}}, "about_the_edges": "Against the vacuum beside each face. The film's own edges are its last filled and first empty levels, wherever in the film they lie.", "the_undoped_film's_own_edges_eV": {"r²SCAN+rVV10": {"top": {"ionisation_energy": 7.57, "electron_affinity": 3.57}, "bottom": {"ionisation_energy": 7.57, "electron_affinity": 3.57}, "gap": 4.01}, "one-shot HSE06": {"top": {"ionisation_energy": 8.34, "electron_affinity": 3.12}, "bottom": {"ionisation_energy": 8.34, "electron_affinity": 3.12}, "gap": 5.21}}, "about_the_sites": "Coordinations are Hoppe's effective ones, with their weighted bond lengths, and charges are Bader's. A vacancy's place is the undoped film's O site that is left over when the others are paired with the doped film's anions. Those often move so that two or more sites share the vacancy, and another of them, a few Å away, could then as well have been given.", "with_the_dopants": {"in the top layer": {"search": "PET-MAD relaxed 807 starts, of which 152 left the phase, and r²SCAN+rVV10 relaxed 4. Of PET-MAD's starts, 11 came from the forms that like dopants or hosts take. The others ended -0.28 (out of the phase), +0.02 and +0.05 eV from this one.", "r²SCAN+rVV10_change_in_the_bonds_far_from_them_A": 0.03, "that_change_in_each_layer_from_the_top_A": [0.85, 0.27, 0.1, 0.05, 0.03, 0.02], "solution_energy_eV_per_Gd": {"r²SCAN+rVV10": 0.145, "r²SCAN": 0.208, "PBEsol": 0.091, "LDA": -0.034, "one-shot HSE06": 0.204, "methods_agree_on_the_sign": "no"}, "change_from_the_undoped_film_in_the_top's_vacuum_over_the_bottom's_eV": {"r²SCAN+rVV10": -0.78, "r²SCAN": -0.78, "PBEsol": -0.75, "LDA": -0.74}, "the_film's_own_edges_eV": {"r²SCAN+rVV10": {"top": {"ionisation_energy": 6.81, "electron_affinity": 2.79}, "bottom": {"ionisation_energy": 7.58, "electron_affinity": 3.56}, "gap": 4.02}, "one-shot HSE06": {"top": {"ionisation_energy": 7.57, "electron_affinity": 2.35}, "bottom": {"ionisation_energy": 8.34, "electron_affinity": 3.11}, "gap": 5.23}}, "r²SCAN+rVV10_sites": [{"what": "Gd", "depth_under_the_top_layer_A": 0.1, "coordination": 5.1, "bond_A": 2.252, "bader_charge_e": 2.09}, {"what": "Gd", "depth_under_the_top_layer_A": -0.18, "distances_to_those_before_A": [4.17], "coordination": 4.0, "bond_A": 2.198, "bader_charge_e": 2.08}, {"what": "O vacancy", "depth_under_the_top_layer_A": -1.05, "distances_to_those_before_A": [2.11, 2.57]}]}, "in the second layer": {"search": "PET-MAD relaxed 809 starts, of which 191 left the phase, and r²SCAN+rVV10 relaxed 5. Of PET-MAD's starts, 13 came from the forms that like dopants or hosts take. The others ended +0.73 (out of the phase), +0.83, +0.93 and +1.09 eV from this one.", "r²SCAN+rVV10_change_in_the_bonds_far_from_them_A": 0.02, "that_change_in_each_layer_from_the_top_A": [0.99, 0.53, 0.1, 0.03, 0.01, 0.01], "solution_energy_eV_per_Gd": {"r²SCAN+rVV10": 0.104, "r²SCAN": 0.105, "PBEsol": -0.067, "LDA": -0.127, "one-shot HSE06": 0.005, "methods_agree_on_the_sign": "no"}, "change_from_the_undoped_film_in_the_top's_vacuum_over_the_bottom's_eV": {"r²SCAN+rVV10": -0.06, "r²SCAN": -0.05, "PBEsol": -0.04, "LDA": -0.04}, "the_film's_own_edges_eV": {"r²SCAN+rVV10": {"top": {"ionisation_energy": 7.53, "electron_affinity": 3.52}, "bottom": {"ionisation_energy": 7.58, "electron_affinity": 3.57}, "gap": 4.01}, "one-shot HSE06": {"top": {"ionisation_energy": 8.3, "electron_affinity": 3.08}, "bottom": {"ionisation_energy": 8.35, "electron_affinity": 3.13}, "gap": 5.22}}, "r²SCAN+rVV10_sites": [{"what": "Gd", "depth_under_the_top_layer_A": 2.41, "coordination": 6.6, "bond_A": 2.321, "bader_charge_e": 2.16}, {"what": "Gd", "depth_under_the_top_layer_A": 2.61, "distances_to_those_before_A": [4.78], "coordination": 5.6, "bond_A": 2.292, "bader_charge_e": 2.1}, {"what": "O vacancy", "depth_under_the_top_layer_A": 1.09, "distances_to_those_before_A": [4.22, 2.43]}]}, "in the middle": {"search": "PET-MAD relaxed 889 starts, of which 503 left the phase, and r²SCAN+rVV10 relaxed 4. Of PET-MAD's starts, 14 came from the forms that like dopants or hosts take. The others ended -0.40 (out of the phase), -0.40 (out of the phase) and -0.20 (out of the phase) eV from this one.", "r²SCAN+rVV10_change_in_the_bonds_far_from_them_A": 0.13, "that_change_in_each_layer_from_the_top_A": [0.02, 0.04, 0.13, 0.37, 0.42, 0.34], "solution_energy_eV_per_Gd": {"r²SCAN+rVV10": 0.669, "r²SCAN": 0.682, "PBEsol": 0.555, "LDA": 0.478, "one-shot HSE06": 0.629, "methods_agree_on_the_sign": "yes"}, "change_from_the_undoped_film_in_the_top's_vacuum_over_the_bottom's_eV": {"r²SCAN+rVV10": 0.33, "r²SCAN": 0.33, "PBEsol": 0.3, "LDA": 0.3}, "the_film's_own_edges_eV": {"r²SCAN+rVV10": {"top": {"ionisation_energy": 7.58, "electron_affinity": 3.88}, "bottom": {"ionisation_energy": 7.24, "electron_affinity": 3.54}, "gap": 3.7}, "one-shot HSE06": {"top": {"ionisation_energy": 8.35, "electron_affinity": 3.44}, "bottom": {"ionisation_energy": 8.01, "electron_affinity": 3.1}, "gap": 4.91}}, "r²SCAN+rVV10_sites": [{"what": "Gd", "depth_under_the_top_layer_A": 7.9, "coordination": 6.5, "bond_A": 2.27, "bader_charge_e": 2.09}, {"what": "Gd", "depth_under_the_top_layer_A": 7.95, "distances_to_those_before_A": [3.7], "coordination": 5.6, "bond_A": 2.249, "bader_charge_e": 2.07}, {"what": "O vacancy", "depth_under_the_top_layer_A": 9.12, "distances_to_those_before_A": [2.38, 2.07]}]}}, "r²SCAN+rVV10_structure_with_the_dopants_in_the_second_layer": {"cell_A": [[5.062, 0.0, 0.0], [0.0, 10.169, 0.0], [0.0, 0.0, 29.5]], "fractional_positions": {"O": "0.4126 0.0739 0.7634; 0.8690 0.2780 0.7627; 0.3468 0.7509 0.7596; 0.3476 0.4198 0.7491; 0.8652 0.5747 0.7168; 0.0457 0.0467 0.7028; 0.4768 0.2507 0.6814; 0.1492 0.7609 0.6726; 0.5619 0.9268 0.6711; 0.9877 0.3124 0.6711; 0.4632 0.5186 0.6686; 0.1104 0.0415 0.6063; 0.0752 0.5248 0.6038; 0.5599 0.2441 0.5904; 0.5355 0.7437 0.5875; 0.5452 0.4894 0.5794; 0.5621 0.9914 0.5786; 0.0393 0.7749 0.5742; 0.0770 0.2826 0.5702; 0.9750 0.0310 0.5160; 0.9594 0.5358 0.5153; 0.4968 0.2415 0.5014; 0.4768 0.7405 0.5006; 0.4885 0.4901 0.4905; 0.4988 0.9901 0.4894; 0.9743 0.2820 0.4791; 0.9633 0.7830 0.4779; 0.0758 0.5306 0.4252; 0.0786 0.0314 0.4251; 0.5562 0.2385 0.4130; 0.5541 0.7386 0.4126; 0.5498 0.4878 0.3992; 0.5496 0.9875 0.3985; 0.0774 0.2785 0.3884; 0.0768 0.7789 0.3881; 0.9813 0.5217 0.3341; 0.9831 0.0210 0.3339; 0.5049 0.2376 0.3252; 0.5021 0.7376 0.3249; 0.5051 0.4865 0.3053; 0.5065 0.9864 0.3048; 0.9877 0.2649 0.2986; 0.9851 0.7652 0.2980; 0.0246 0.4976 0.2420; 0.0256 0.9983 0.2418; 0.5175 0.2350 0.2368; 0.5157 0.7343 0.2366", "Zr": "0.1968 0.2146 0.7344; 0.3270 0.9217 0.7264; 0.2484 0.6019 0.7223; 0.7064 0.3894 0.7172; 0.2989 0.3676 0.6245; 0.2942 0.8741 0.6193; 0.2830 0.6102 0.5467; 0.2929 0.1192 0.5461; 0.7587 0.3639 0.5379; 0.7498 0.8627 0.5340; 0.7665 0.1149 0.4565; 0.7578 0.6118 0.4561; 0.2897 0.3619 0.4467; 0.2875 0.8620 0.4461; 0.2832 0.6132 0.3656; 0.2841 0.1132 0.3655; 0.7636 0.3616 0.3571; 0.7617 0.8616 0.3567; 0.7669 0.1159 0.2732; 0.7652 0.6157 0.2731; 0.2798 0.3606 0.2685; 0.2793 0.8605 0.2683", "Gd": "0.7657 0.1136 0.6432; 0.7960 0.6438 0.6367"}}, "notes_on_the_results": {"doubts": ["The film with the dopants in the top layer is only metastable. Another, in which the bonds far from them change by 0.29 Å, lies 0.28 eV a cell lower in r²SCAN+rVV10. No barrier towards the lower film was calculated, so this one may only rest on a shoulder on the way there.", "PET-MAD hasn't shown that the film with the dopants in the second layer returns to its phase with the host's own atoms put back, so its values may include a lasting rearrangement of the host.", "The film with the dopants in the middle is only metastable. Another, in which the bonds far from them change by 0.25 Å, lies 0.40 eV a cell lower in r²SCAN+rVV10. No barrier towards the lower film was calculated, so this one may only rest on a shoulder on the way there.", "With the dopants in the middle, the bonds of a face's layer change by 0.34 Å, though the film passes our mark, so the values that count from it include that rearrangement.", "The undoped film may have such a lower form too, whether or not its own record has found one, so this doesn't show that the dopants cause it."]}, "run_times": ["a crystal's r²SCAN+rVV10 relaxation in VASP, with steps from PET-MAD, 10 runs (12 to 24 atoms): 274 to 1,537 s each on 16 vCPUs (AMD EPYC, Intel Xeon).", "a search of the faces with the learned potential PET-MAD, 4 runs (36 to 72 atoms): 157 to 364 s each on 16 vCPUs (AMD EPYC, Intel Xeon).", "a film's r²SCAN+rVV10 relaxation in VASP, with steps from PET-MAD, 17 runs (36 to 72 atoms): 689 to 2,010 s each on 16 vCPUs (AMD EPYC, Intel Xeon).", "a crystal's r²SCAN+rVV10 relaxation in VASP, with steps from PET-MAD, 2 runs (12 atoms): 330 to 446 s each on 8 vCPUs (Intel Xeon).", "a search of the dopants' sites with the learned potential PET-MAD, 12 runs (71 atoms): 302 to 822 s each on 32 vCPUs (AMD EPYC, Intel Xeon).", "a search of the dopants' sites with the learned potential PET-MAD, 8 runs (71 atoms): 27 to 128 s each on 8 vCPUs (AMD EPYC, Intel Xeon).", "a film's single points in VASP, in r²SCAN+rVV10, r²SCAN, PBEsol and the LDA, with Bader's charges by critic2, 4 runs (71 to 72 atoms): 1,330 to 1,870 s each on 16 vCPUs (AMD EPYC).", "a film's one-shot HSE06 single point in VASP, after one in r²SCAN+rVV10, 4 runs (71 to 72 atoms): 557 to 1,255 s each on 16 vCPUs (AMD EPYC, Intel Xeon).", "a crystal's single points in VASP, in r²SCAN+rVV10, r²SCAN, PBEsol and the LDA, with Bader's charges by critic2 (24 atoms): 497 s on 8 vCPUs (AMD EPYC).", "a crystal's one-shot HSE06 single point in VASP, after one in r²SCAN+rVV10, 2 runs (24 to 40 atoms): 267 to 790 s each on 16 vCPUs (AMD EPYC).", "a crystal's r²SCAN+rVV10 relaxation in VASP, with steps from PET-MAD (40 atoms): 1,020 s on 32 vCPUs (Intel Xeon).", "a crystal's single points in VASP, in r²SCAN+rVV10, r²SCAN, PBEsol and the LDA, with Bader's charges by critic2 (40 atoms): 700 s on 32 vCPUs (AMD EPYC).", "a crystal's single points in VASP, in r²SCAN+rVV10, r²SCAN, PBEsol and the LDA, with Bader's charges by critic2 (12 atoms): 179 s on 16 vCPUs (AMD EPYC).", "a crystal's one-shot HSE06 single point in VASP, after one in r²SCAN+rVV10 (12 atoms): 197 s on 8 vCPUs (AMD EPYC)."]}